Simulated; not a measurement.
{"material": "amorphous Hf₃₇Al₃₃La₃₀ oxide", "nominal_atomic_percent": {"Al": 12.29, "Hf": 13.78, "La": 11.17, "O": 62.76}, "how_its_cells_were_made": "The learned potential PET-MAD-S 1.6 cooled 6 melts of about 102 atoms (starting temperature 4300 to 4500 K) at 94 to 99 K/ps, with its pressure corrected to DFT's, to 45% of their starting temperature, and then to 300 K in a few ps. VASP, in r²SCAN+rVV10 without spin, then relaxed each glass's atoms and volume at 0 K. Springs kept the hot anions from pairing. So fast a quench leaves more disorder than a real glass has, and the composition may really crystallise or unmix.", "cell": "Number 2 of 6. One cell's values scatter about the glass's.", "atoms_in_the_cell": {"Al": 12, "Hf": 14, "La": 12, "O": 64}, "structure": {"method": "A learned potential's quench, last relaxed in r²SCAN+rVV10 by our DFT code.", "cubic_cell_side_angstrom": 11.218, "positions_angstrom": {"Al": [[4.4, 9.14, 1.0], [2.77, 0.78, 5.13], [3.69, 5.11, 2.76], [2.89, 0.56, 8.17], [10.74, 2.57, 2.7], [1.05, 6.77, 7.07], [6.13, 3.3, 4.32], [8.72, 10.3, 7.58], [2.47, 2.4, 2.27], [9.2, 4.56, 0.93], [10.7, 8.44, 8.98], [9.65, 10.8, 10.58]], "Hf": [[1.22, 7.3, 4.05], [10.11, 5.16, 8.79], [4.18, 0.6, 11.12], [2.6, 4.2, 9.06], [6.55, 8.17, 6.21], [8.91, 8.79, 4.3], [7.54, 1.64, 1.35], [7.59, 4.72, 6.78], [1.19, 1.73, 10.82], [3.39, 9.05, 6.3], [11.19, 10.11, 5.93], [7.75, 9.47, 1.04], [7.49, 7.03, 9.27], [6.12, 10.07, 9.05]], "La": [[0.62, 2.73, 6.62], [0.92, 9.52, 1.14], [8.66, 2.16, 9.24], [3.89, 5.53, 5.87], [6.49, 6.6, 2.65], [5.62, 4.26, 11.05], [5.52, 2.06, 7.38], [1.15, 5.7, 0.58], [5.47, 11.17, 3.6], [2.9, 8.21, 9.55], [9.68, 5.24, 4.19], [8.66, 1.49, 4.98]], "O": [[8.05, 0.18, 10.94], [9.19, 1.78, 2.56], [5.88, 8.69, 1.75], [7.67, 7.03, 4.95], [2.15, 11.14, 10.77], [8.35, 8.24, 2.45], [10.69, 2.89, 4.48], [2.4, 10.16, 7.72], [9.34, 9.21, 6.31], [4.75, 9.73, 10.58], [9.85, 0.41, 6.82], [3.15, 2.14, 0.65], [6.54, 6.48, 7.49], [7.2, 8.83, 10.36], [3.02, 6.43, 3.7], [8.03, 4.83, 8.85], [10.15, 5.26, 10.84], [1.36, 3.72, 10.59], [0.77, 5.77, 8.48], [7.84, 2.75, 7.17], [10.6, 4.18, 2.0], [4.97, 9.13, 7.69], [4.49, 0.46, 8.99], [1.91, 1.87, 8.86], [0.84, 1.75, 1.84], [4.94, 4.54, 3.86], [10.27, 10.31, 4.17], [0.71, 7.42, 2.14], [9.83, 9.66, 0.64], [1.62, 8.95, 5.08], [5.68, 4.08, 6.23], [10.53, 3.21, 8.5], [2.92, 8.3, 0.72], [0.68, 8.34, 10.28], [10.41, 7.47, 4.37], [3.33, 1.44, 6.67], [4.47, 3.55, 9.14], [6.19, 1.64, 5.12], [4.68, 5.56, 1.43], [7.35, 0.22, 8.14], [0.29, 8.34, 7.42], [6.34, 2.44, 2.7], [8.24, 5.35, 2.15], [7.36, 11.01, 2.24], [7.08, 9.74, 4.97], [6.75, 6.22, 10.86], [1.0, 5.94, 5.51], [4.11, 10.77, 1.64], [3.16, 1.67, 3.69], [10.58, 1.04, 10.52], [1.09, 0.58, 5.58], [9.47, 7.18, 9.04], [3.77, 10.56, 5.05], [8.2, 3.25, 0.22], [2.44, 4.13, 7.08], [3.03, 5.88, 10.04], [9.8, 9.99, 9.02], [7.46, 8.92, 7.93], [4.79, 7.82, 5.38], [2.32, 4.14, 2.33], [9.57, 5.17, 6.67], [7.79, 3.94, 4.74], [2.77, 7.27, 7.2], [5.87, 1.67, 0.02]]}}, "density": {"method": "The volume that VASP's r²SCAN+rVV10 gave after the learned potential's quench.", "known_error": "It was 4% from the measured density (root mean square) in 45 oxide glasses and dense films.", "g_per_cm3": 6.49}, "thermal_conductivity": {"method": "Calculated by the harmonic theory of Allen and Feldman, in r²SCAN+rVV10 without spin, by our plane-wave PAW DFT code. That relaxed the cell's atoms again at its volume, to 0.003 eV/Å, and found its force constants by perturbation theory, at 500 eV and Γ. They were interpolated to 4×4×4 wavevectors, with the long-ranged forces of the Born charges. A mode's diffusivity sums its couplings to the others by the heat flux, and we gave that sum's delta function a Gaussian's standard deviation of 1.1 meV, which is four spacings of the lower half of the modes. The modes have Bose–Einstein statistics, and the structure is frozen at every temperature. Anharmonicity, the long free paths of sound waves, any electrons' heat and a film's interfaces are left out.", "known_error": "It usually reads low, and it failed its check on films. For about 55 bulk oxide glasses at room temperature, it gave a median 0.8 of the measured value, and 0.65 to 1.1 for eight in ten. About a quarter of those were measured as diffusivities, which we multiplied by our own heat capacities. For 19 oxide and nitride films the median was 0.8 too, but that range was 0.5 to 1.6, and it predicted the changes between one laboratory's films no better than assuming none. In–Zn and In–Ga–Zn oxides read 0.45 to 0.75, and no oxide of Hf or Zr could be checked. Other temperatures are nearly unchecked, and the cold values can be much lower still, as Si₃N₄'s was at 100 K.", "at_300_k_w_per_m_k": 0.727, "along_x_y_and_z_at_300_k_w_per_m_k": [0.73, 0.699, 0.751], "by_temperature_w_per_m_k": {"100 K": 0.364, "150 K": 0.498, "200 K": 0.599, "250 K": 0.673, "300 K": 0.727, "400 K": 0.794, "500 K": 0.832, "600 K": 0.856}}, "dielectric_response": {"method": "Perturbation theory in r²SCAN+rVV10 by our DFT code, on a shifted 2×2×2 mesh, with the ions' part from the harmonic modes at Γ. One soft mode can dominate that part in a cell.", "known_error": "These weren't themselves checked against measurements. In 356 oxide cells both constants were a median 2% above those of a method in VASP, whose static constant erred by about 25% against measured oxides. That one was 1.6 to 1.8 times too high for five of nine films with much La or Zr, and only 0.4 to 0.6 of the four highest measured constants, those of Nb₂O₅, SrTa₂O₆, LaLuO₃ and a bismuth borate.", "electronic_dielectric_constant": 3.76, "static_dielectric_constant": 18.6, "mean_born_charges_e": {"Al": 2.77, "Hf": 4.63, "La": 4.14, "O": -2.31}}, "run_times": ["r²SCAN+rVV10 relaxation, perturbation theory with a field and Allen–Feldman sums in our DFT code (102 atoms): 677 s on 16 vCPUs (AMD EPYC)."]}